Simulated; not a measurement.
{"series": "The intrinsic stacking fault on (1 1 1) in zinc-blende In(1−x)Ga(x)P", "what_changes": "the composition", "about": "These values are gathered from the members' own records, and the series may have further members that aren't given here. A pair of members is compared in the methods that have both. The methods disagree on it if two put it in opposite orders, each by more than any stated margin, and it's otherwise too close to tell if one is within that margin. Signs are counted likewise. A percentage is null where the mean size is within the margin. Agreement between methods doesn't show that they're right.", "quantities": [{"quantity": "the fault's energy, in mJ/m²", "methods_and_checks": ["r²SCAN relaxed a member in the DFT code, with plane waves and PAW, and any other functional is a single point on that structure, scaled to its own volume but for HSE06 and TASK. The changes from the pure host missed their check against six measured alloys, of Cu, Ag, Ni and Ge. All fell, as measured, but five fell too far, and the median error was 91% (19 mJ/m²). In Cu that can take the energy below zero, where the measured ones stay positive. The one semiconductor was GeSi, whose measured change is within its own error. Real alloys needn't be random."], "members": [{"member": "x = 0", "r2SCAN": 19.2, "HSE06": 16.4, "PBEsol": 18.6}, {"member": "x = 0.25", "note": "Its 3 quasirandom cells span 1.6 mJ/m².", "r2SCAN": 23.6, "HSE06": 20.2, "PBEsol": 21.1}, {"member": "x = 0.5", "note": "Its 3 quasirandom cells span 0.8 mJ/m².", "r2SCAN": 27.3, "HSE06": 22.9, "PBEsol": 22.5}, {"member": "x = 0.75", "note": "Its 3 quasirandom cells span 1.0 mJ/m².", "r2SCAN": 35.6, "HSE06": 30.0, "PBEsol": 28.1}], "agreement": {"margin": 3.0, "all methods": {"on_each_member's_sign": {"agree": 4, "disagree": 0}, "on_each_pair's_order": {"agree": 4, "disagree": 0, "too_close_to_tell": 2}}, "HSE06 against r2SCAN": {"on_each_member's_sign": {"agree": 4, "disagree": 0}, "on_each_pair's_order": {"agree": 5, "disagree": 0, "too_close_to_tell": 1}, "mean_difference": -4.05, "mean_absolute_difference_as_percent_of_the_mean_size": 15.3, "mean_absolute_difference_in_changes_between_members_as_percent_of_their_mean_size": 17.8}, "PBEsol against r2SCAN": {"on_each_member's_sign": {"agree": 4, "disagree": 0}, "on_each_pair's_order": {"agree": 4, "disagree": 0, "too_close_to_tell": 2}, "mean_difference": -3.85, "mean_absolute_difference_as_percent_of_the_mean_size": 14.6, "mean_absolute_difference_in_changes_between_members_as_percent_of_their_mean_size": 43.5}}}]}